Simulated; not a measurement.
{"formula": "K2PdCl6", "space_group": "Fm-3m", "property": "vacancy", "of": {"defect": "Pd vacancy", "ends_as": "Cl on Pd's site beside a vacancy of Cl", "charge": 0}, "method": {"name": "r²SCAN supercell, relaxed in a fixed cell", "program": "dft", "known_error": "In 25 pure metals the vacancy's energy was 0.3 eV from the measured one on average and up to 1.1 eV off, and five vacancies other than O's in compounds with a gap were 0.2 to 1.1 eV too low; no alloy or metallic compound was checked, and of magnetic compounds only two oxides, whose O vacancies were 0.3 and 0.9 eV too high."}, "notes": ["It is in a supercell of 72 atoms that repeats every 13.8 Å.", "In the compound the chemical potential of Pd is at most its element's, and wherever it is lower, the vacancy costs less by as much.", "Only the neutral defect was calculated, though in a crystal with a gap a charged one may cost less.", "The remaining notes are on the crystal's structure and ground state.", "In our tests on compounds of Rh, Ir, Pd, Pt or Au with oxygen or a halogen, the gap in r²SCAN was typically 30 to 50% narrower than HSE06's, which may itself be too wide."], "caution": "Some of these results are doubtful; see the notes after them.", "structure": {"cell": {"a": 9.758}, "sites": [["K", "8c", 0.25, 0.25, 0.25], ["Pd", "4a", 0, 0, 0], ["Cl", "24e", 0.2385, 0, 0]], "relaxed_in": "r²SCAN", "starting_structure": "a measured one from the Crystallography Open Database"}, "values": {"formation_energy_with_its_atom_put_in_its_element_eV": 4.55, "element_as": "fcc Pd (space group Fm-3m, ferromagnetic in r²SCAN, unlike the real metal; the moments lower that metal by about 10 meV per Pd atom)", "change_of_net_moment_muB": 0.0}, "ground_state": {"method": "r²SCAN", "program": "dft", "energy_above_hull_meV_per_atom": 0, "magnetic_order": "none"}, "notes_on_the_results": {"notes": ["With no atom moved, it would take 8.05 eV in a run without spin, and perhaps far less with spin.", "Relaxing moves the nearest atoms: 6 Cl by between 1.86 Å inwards and 0.37 Å outwards. One Cl atom moves into the empty site and leaves its own, so the defect is an antisite beside a vacancy of Cl. The distances that shorten by 0.4 Å or more, to under 3.6 Å, are 4 Cl–Cl from 3.29 to 2.30 Å and 1 Cl–Cl from 4.65 to 3.17 Å.", "The crystal's gap in r²SCAN is 1.33 eV, and the vacancy leaves 6.0 electrons in it, about 0.4 eV above the valence band.", "A learned potential (PET-OMat) gave DFT its first guess. It also pushed the atoms around this vacancy to look for other minima, and the lowest that it reached in that way led DFT to the form that counts. Such a search can miss a still lower one. A further starting structure for DFT had a new bond between two of the vacancy's anions. That gave no clearly lower form. Also relaxed: the same site from a starting structure with bonded anions, 0.57 eV higher (its largest move is Cl's 0.68 Å, its shortest new contact is Cl–Cl at 1.99 Å and its highest filled level lies about 0.7 eV above the valence band); the same site from the undistorted crystal, 2.41 eV higher (its largest move is K's 0.08 Å and its highest filled level lies about 0.3 eV above the valence band)."]}, "run_times": {"this_property": ["The learned potential PET-OMat, relaxations of a supercell with a vacancy (71 atoms, 1 defect position): 1.9 min on 16 vCPUs (AMD EPYC).", "r²SCAN relaxation in a fixed cell, 5 runs (4 k-points): from 13 s (71 atoms, 4 steps) to 40 s (71 atoms, 11 steps) on 16 vCPUs (AMD EPYC), summing to 1.9 min.", "r²SCAN single point, 7 runs (71 atoms): from 16 s (2×2×2 k-mesh) to 32 s (4 k-points, spin-polarised) on 16 vCPUs (AMD EPYC), summing to 2.8 min.", "r²SCAN single point, 3 runs: from 5 s (9 atoms, 32 k-points) to 24 s (71 atoms, 4 k-points) on 4 vCPUs (AMD EPYC), summing to 35 s.", "Together these used 1.8 vCPU-hours.", "Its runs, timed or not, include those on the perfect crystal, but not any shared ones behind its element's energy."]}}